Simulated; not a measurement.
{"formula": "MnCuAu2", "space_group": "Fm-3m", "property": "Mössbauer parameters", "of": {"nucleus": "197Au"}, "method": {"name": "r²SCAN", "program": "dft", "known_error": "Those of linear gold(I) were 11 to 38% too small, and those of square-planar gold(III) up to 1.9 mm/s off, most of all where the measured one is near zero. These runs use the DFT code's usual PAW data, as the ground state did."}, "notes": ["The hyperfine field rests on the calculated magnetic order, leaves out its orbital and dipolar parts, which can be as large, and isn't given as a value. It has hardly been tested at this nucleus, and may be several times off.", "Spin–orbit coupling is left out, which can move the gradients at and beside Au. In our tests it moved some heavy elements' by next to nothing, and Bi's in Bi₂Se₃ by over half.", "The gradients are those of the magnetic state, whose order, uneven filling of the orbitals or slight distortion can give a site a gradient or an asymmetry that the structure's symmetry forbids.", "The line was fitted to shifts from −1.47 to +2.45 mm/s, so one outside that range may be further off.", "The remaining notes are on the crystal's structure and ground state.", "r²SCAN can give a metal moments that are too large, or that the real one lacks, and can choose the wrong order."], "caution": "The crystal's structure or ground state is in some doubt; see the notes after the results.", "values": {"sites": {"Au": {"isomer_shift_mm_per_s": null, "quadrupole_splitting_mm_per_s": -0.03, "Vzz_1e21_V_per_m2": -0.3, "asymmetry": 0, "Vzz_axis": "along ⟨111⟩ (along its bonds to Cu and Mn)", "contact_hyperfine_field_T": null}}}, "structure": {"cell": {"a": 6.282}, "sites": [["Mn", "4a", 0, 0, 0], ["Cu", "4b", 0.5, 0.5, 0.5], ["Au", "8c", 0.25, 0.25, 0.25]], "relaxed_in": "r²SCAN", "starting_structure": "a calculated one from the Alexandria database"}, "ground_state": {"method": "r²SCAN", "program": "dft", "energy_above_hull_meV_per_atom": 36, "magnetic_order": "antiferromagnetic", "kind_of_order_is_decided_in_this_method": false}, "notes_on_the_results": {"notes": ["The parameters are for atoms at rest. Velocities are for the γ ray of 77.3 keV. The splitting has the sign of eQVzz, for the ground level's tabulated quadrupole moment Q of +547 mb (Stone, IAEA, INDC(NDS)-0833, 2021).", "At Au the isomer shift comes out as +2.89 mm/s.", "At Au the calculation gives a contact hyperfine field of size 51.8 T.", "By Löwdin's projections in the DFT code, Au's d orbitals hold 9.73 electrons, and dxy + dx²−y² − (dxz + dyz)/2 − dz² is 0.00, with z along the axis of Vzz. These counts move charge from anions to cations, so they compare only between sites with like neighbours, and to about 0.03 electron. A positive imbalance makes Vzz more positive, but uneven p orbitals, which aren't counted, often outweigh it.", "The isomer shift is against a source in Pt, from the density at the nucleus by a straight line that is fitted to the measured shifts of 12 sites. It misses those by nearly a fifth of their range, so the shift isn't given as a value.", "The structure's symmetry would allow no gradient at Au, but the magnetic order, or a distortion too slight to be shown, breaks that symmetry.", "The remaining notes are on the crystal's structure and ground state.", "The magnetic order is undecided, since the lowest states are too close to rank with confidence.", "A non-collinear magnetic order, of which none was calculated, is likely to be lower."]}, "run_times": {"this_property": ["r²SCAN single point with electric field gradients (8 atoms, 4,000 k-points, spin-polarised): 54 s on 16 vCPUs (Intel Xeon).", "r²SCAN single point with electric field gradients on a coarser k-mesh as a check (8 atoms, 1,372 k-points, spin-polarised): 69 s on 4 vCPUs (Intel Xeon).", "r²SCAN single point (8 atoms, 1,728 k-points, spin-polarised): 16 s on 16 vCPUs (AMD EPYC).", "Together these used 23 vCPU-minutes."]}}